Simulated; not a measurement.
{"formula": "La2Ru5Si4", "space_group": "Fmmm", "property": "plasma frequency and Fermi velocity", "method": {"name": "r²SCAN", "program": "The DFT code and BoltzTraP2 26.3.1", "known_error": "In our tests on 28 metals, its plasma frequencies missed the measured ones by 13% in the median and were mostly too high, most of all in the magnets Fe and FeSn, at 1.7 and 2.6 times the measured."}, "notes": ["BoltzTraP2 interpolated the bands from 475 irreducible k-points. The sums over the Fermi surface are at 300 K, without spin–orbit coupling. The plasma frequency is Drude's, unscreened. All electrons are taken to have one mean free path λ, which isn't calculated. Correlations that make electrons heavier are left out."], "structure": {"cell": {"a": 5.921, "b": 10.304, "c": 12.679}, "sites": [["La", "8i", 0, 0, 0.3693], ["Ru", "4a", 0, 0, 0], ["Ru", "8e", 0.25, 0.25, 0], ["Ru", "8f", 0.25, 0.25, 0.25], ["Si", "16m", 0, 0.1566, 0.1307]], "relaxed_in": "r²SCAN", "starting_structure": "a calculated one from the Alexandria database"}, "values": {"plasma_frequency_eV": 2.06, "rms_fermi_velocity_1e5_m_per_s": 4.06, "resistivity_times_mean_free_path_1e-16_ohm_m2": 50.4, "lowest_plasma_frequency_eV": 1.92, "highest_plasma_frequency_eV": 2.17, "resistivity_times_mean_free_path_along_best_axis_1e-16_ohm_m2": 43.6, "resistivity_times_mean_free_path_along_worst_axis_1e-16_ohm_m2": 55.0}, "ground_state": {"method": "r²SCAN", "program": "dft", "energy_above_hull_meV_per_atom": 36, "magnetic_order": "none"}, "notes_on_the_results": {"notes": ["The plasma frequency is 2.17 eV along b, 2.07 along c and 1.92 along a, with a root mean square of 2.06. On their own k-mesh, these sums have 0.17 states per eV and atom at the Fermi level.", "The resistivity times λ is 43.6 × 10⁻¹⁶ Ω m² along b, 54.2 along a and 55.0 along c, with a harmonic mean of 50.4."]}, "run_times": {"this_property": ["r²SCAN single point with band energies, 5 runs (11 atoms, 240 k-points): from 9 s (bands at 95 k-points) to 19 s (bands at 475 k-points) on 16 vCPUs (AMD EPYC), summing to 78 s.", "BoltzTraP2, band interpolation and Boltzmann transport, 3 runs (11 atoms): from 3 s (5 bands, 95 irreducible k-points) to 4 s (5 bands, 475 irreducible k-points) on 4 vCPUs (AMD EPYC), summing to 11 s.", "Together these used 22 vCPU-minutes."]}}